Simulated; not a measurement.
{"formula": "NiPS", "space_group": "P2_13", "property": "electric field gradients and quadrupole couplings", "method": {"name": "r²SCAN", "program": "our DFT code", "known_error": "In our tests on 74 crystals, none a known magnet or with a U, 83 quadrupole couplings lay typically 10% from the measured ones, but small ones can be far off, and in four salts with nearly degenerate d orbitals Fe's Mössbauer splittings were mostly 1.6 to 3 times too large."}, "notes": ["The gradients are for atoms at rest. Vzz is the tensor's principal value of largest size. A coupling is the size of eQVzz/h, for the isotope's tabulated quadrupole moment Q (Stone, IAEA, INDC(NDS)-0833, 2021).", "The gradient at Ni is less sure than the known error says. In our repeats of gradients over 0.3 × 10²¹ V/m² that passed our other checks, our DFT code's and VASP's sizes differed by over a quarter at 17 of 48 sites of Ni and 12 of 44 of Ir, against 4% of all others.", "The gradients are those of the magnetic state, whose order, uneven filling of the orbitals or slight distortion can give a site a gradient or an asymmetry that the structure's symmetry forbids. Where it makes a site's atoms differ, the largest is given. An NQR line leaves out the hyperfine field of that order, which would split it.", "The remaining notes are on the crystal's structure and ground state.", "A real form can lie above another if it is made at high pressure or temperature. DFT can also misrank two forms, as r²SCAN puts rutile above anatase, and hcp Co above bcc."], "caution": "Some of these results are doubtful; see the notes after them.", "values": {"sites": {"Ni": {"Vzz_1e21_V_per_m2": -1.73, "asymmetry": 0.0, "isotope": "61Ni", "quadrupole_coupling_size_MHz": 6.76, "highest_NQR_line_MHz": 3.38}, "P": {"Vzz_1e21_V_per_m2": 6.8, "asymmetry": 0.0}, "S": {"Vzz_1e21_V_per_m2": 7.58, "asymmetry": 0.0, "Vzz_axis": "along ⟨111⟩ (towards a neighbouring P)", "isotope": "33S", "quadrupole_coupling_size_MHz": 12.7, "highest_NQR_line_MHz": 6.36}}}, "structure": {"cell": {"a": 5.54}, "sites": [["Ni", "4a", 0.0056, 0.0056, 0.0056], ["P", "4a", 0.611, 0.611, 0.611], ["S", "4a", 0.3887, 0.3887, 0.3887]], "relaxed_in": "r²SCAN", "starting_structure": "a measured one from the Crystallography Open Database"}, "ground_state": {"method": "r²SCAN", "program": "our DFT code", "energy_above_hull_meV_per_atom": 32, "magnetic_order": "ferromagnetic", "kind_of_order_is_decided_in_this_method": false}, "notes_on_the_results": {"notes": ["Among the atoms of S, Vzz lies along 4 different directions.", "By Löwdin's projections, S's p orbital along the axis of Vzz holds 1.29 electrons, and the two across it 1.60 each on average. These counts move charge from anions to cations, so they compare only between sites with like neighbours, and to about 0.03 electron. In our tests such counts followed large changes of a gradient, but not always those of about 10%.", "At Ni and P, a coarser mesh of k-points may change the gradient by up to a quarter, or by 0.04 × 10²¹ V/m² where it is small.", "The remaining notes are on the crystal's structure and ground state.", "The crystal lies 32 meV per atom above another structure of this formula, one built by analogy with a form of PdPS, in space group Pbcn.", "The magnetic order is undecided, since the lowest states are too close to rank with confidence. DFT often gives a metal weak moments that the real one lacks, so this one's may not be real."]}, "run_times": {"this_property": ["Our DFT code, r²SCAN single point with electric field gradients, 2 runs (12 atoms, spin-polarised): 27 s (9×9×9 k-mesh) and 36 s (1,024 k-points) on 16 vCPUs (AMD EPYC).", "Our DFT code, r²SCAN single point (12 atoms, 864 k-points, spin-polarised): 32 s on 16 vCPUs (AMD EPYC).", "Together these used 25 vCPU-minutes."]}}